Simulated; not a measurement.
{"formula": "Mg2Ag5Ga4", "space_group": "Immm", "property": "electric field gradients and quadrupole couplings", "method": {"name": "r²SCAN", "program": "dft", "known_error": "In our tests on 74 crystals, 83 quadrupole couplings of various elements lay typically 10% from the measured ones, and within 25% four times in five, though small ones can be far off."}, "notes": ["The gradients are for atoms at rest. Vzz is the tensor's principal value of largest size. A coupling is the size of eQVzz/h, for the isotope's tabulated quadrupole moment Q (Stone, IAEA, INDC(NDS)-0833, 2021). A site's number counts its element's sites in the structure's order."], "caution": "Some of these results are doubtful; see the notes after them.", "structure": {"cell": {"a": 5.44, "b": 8.533, "c": 8.86}, "sites": [["Mg", "4i", 0, 0, 0.254], ["Ag", "2b", 0, 0.5, 0.5], ["Ag", "8n", 0.2514, 0.3058, 0], ["Ga", "8l", 0, 0.3361, 0.2542]], "relaxed_in": "r²SCAN", "starting_structure": "a calculated one from the Alexandria database"}, "values": {"sites": {"Mg": {"Vzz_1e21_V_per_m2": 0.9, "asymmetry": 0.55, "isotope": "25Mg", "quadrupole_coupling_size_MHz": 4.34, "highest_NQR_line_MHz": 1.23}, "Ag1": {"Vzz_1e21_V_per_m2": 9.19, "asymmetry": 0.39}, "Ag2": {"Vzz_1e21_V_per_m2": 7.87, "asymmetry": 0.55}, "Ga": {"Vzz_1e21_V_per_m2": -7.22, "asymmetry": 0.07, "Vzz_axis": "at 17° to its shortest bond (to Ag)", "isotope": "69Ga", "quadrupole_coupling_size_MHz": 29.9, "highest_NQR_line_MHz": 14.9}}}, "ground_state": {"method": "r²SCAN", "program": "dft", "energy_above_hull_meV_per_atom": 82, "magnetic_order": "none"}, "notes_on_the_results": {"notes": ["Among the atoms of Ga, Vzz lies along 2 different directions.", "By Löwdin's projections, Ga's p orbital along the axis of Vzz holds 1.05 electrons, and the two across it 0.85 each on average. These counts move charge from anions to cations, so they compare only between sites with like neighbours, and to about 0.03 electron. In our tests an imbalance of under 0.2 electron followed the gradient poorly.", "At Mg, Ag1 and Ag2, a coarser mesh of k-points may change the gradient by up to a quarter, or by 0.04 × 10²¹ V/m² where it is small.", "The remaining notes are on the crystal's structure and ground state.", "The crystal's relaxation began in space group C2/m with 11 atoms in the primitive cell, and ended within 0.03 Å of the higher symmetry of space group Immm."]}, "run_times": {"this_property": ["r²SCAN single point with electric field gradients, 2 runs (11 atoms): 11 s (500 k-points) and 23 s (1,008 k-points) on 16 vCPUs (Intel Xeon).", "r²SCAN single point (11 atoms, 500 k-points): 17 s on 16 vCPUs (Intel Xeon).", "Together these used 14 vCPU-minutes."]}}